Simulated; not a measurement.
{"formula": "BaAg2PbF8", "space_group": "I-4", "property": "Bader charges", "method": {"name": "r²SCAN, with Bader's analysis of the density", "program": "our DFT code", "known_error": "In our tests on over 100 crystals, our DFT code's and VASP's mean charges of an element differed by 0.01 e in the median, and by about 0.3 e at most, in perchlorates, where our DFT code's match a calculation with all the electrons."}, "notes": ["A Bader charge is not an oxidation state: in a salt it's usually smaller, and in an alloy it also counts how the atoms share the space.", "Our own script averages the atoms' charges, and gives any maximum of the density on a bond between two like atoms of a non-metal or metalloid to those atoms.", "The values leave out spin–orbit coupling.", "The remaining notes are on the crystal's structure and ground state.", "r²SCAN puts Cu's and Ag's filled d levels too high, so such a compound's gap is typically 1 to 2 eV too narrow, and can close."], "values": {"mean_charges_e": {"Ag": 0.82, "Ba": 1.74, "Pb": 2.47, "F": -0.73}, "mean_basin_volumes_Å3": {"Ag": 22.2, "Ba": 24.0, "Pb": 12.3, "F": 14.4}}, "structure": {"cell": {"a": 5.903, "c": 11.258}, "sites": [["Ag", "2a", 0, 0, 0], ["Ag", "2c", 0, 0.5, 0.25], ["Ba", "2b", 0, 0, 0.5], ["Pb", "2d", 0, 0.5, 0.75], ["F", "8g", 0.142, 0.3159, 0.9033], ["F", "8g", 0.2047, 0.2203, 0.6808]], "relaxed_in": "r²SCAN", "starting_structure": "a calculated one from the Alexandria database"}, "ground_state": {"method": "r²SCAN", "program": "our DFT code", "energy_above_hull_meV_per_atom": 55, "magnetic_order": "none"}, "run_times": {"this_property": ["Our DFT code, r²SCAN single point with Bader charges (12 atoms, 200 k-points): 31 s on 4 vCPUs (Intel Xeon)."]}}